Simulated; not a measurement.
{"series": "Ga on In's site in different crystals", "what_changes": "the host, in order of its band gap", "about": "These values are gathered from the members' own records, and the series may have further members that aren't given here. A pair of members is compared in the methods that have both. The methods disagree on it if two put it in opposite orders, each by more than any stated margin, and it's otherwise too close to tell if one is within that margin. Signs are counted likewise. A percentage is null where the mean size is within the margin. Agreement between methods doesn't show that they're right.", "quantities": [{"quantity": "formation energy from the elements at 0 K, with the Fermi level in mid-gap, in eV", "methods_and_checks": ["The guest comes from its element at 0 K, and any atom that it replaces returns to its own, so no compound limits their chemical potentials. The Fermi level is in the middle of HSE06's gap, and each method has its own lowest charge there. The elements have r²SCAN's structures and magnetic orders in each method, but for weak moments and moves worth under 0.05 eV, and any change that r²SCAN found in a larger supercell is added in each. Unless it's noted otherwise, the r²SCAN and rev-vdW-DF2 values are VASP's, shifted by our DFT code's difference from it on single points in r²SCAN. The HSE06 value comes from the same code and supercells as its levels, with no dispersion forces. The rev-vdW-DF2 value comes from single points in VASP on r²SCAN's structures and spins, at each charge within 0.5 eV of the lowest in r²SCAN. HSE06's and rev-vdW-DF2's formation energies haven't been checked against measurements."], "members": [{"member": "InN (P6_3mc)", "r²SCAN": -0.79, "HSE06": -0.88, "rev-vdW-DF2": -0.99}, {"member": "InSb (F-43m)", "r²SCAN+rVV10": 0.1, "HSE06": 0.01, "rev-vdW-DF2": -0.14}, {"member": "InAs (F-43m)", "r²SCAN+rVV10": -0.02, "HSE06": -0.13, "rev-vdW-DF2": -0.28}, {"member": "In3AlAs4 (P-43m)", "r²SCAN+rVV10": -0.06, "HSE06": -0.17, "rev-vdW-DF2": -0.31}, {"member": "InP (F-43m)", "r²SCAN+rVV10": -0.15, "HSE06": -0.25, "rev-vdW-DF2": -0.38}, {"member": "In2O3 (Ia-3)", "r²SCAN": -0.16, "HSE06": -0.32, "rev-vdW-DF2": -0.48}, {"member": "InAl3As4 (P-43m)", "r²SCAN": -0.18, "HSE06": -0.28, "rev-vdW-DF2": -0.4}, {"member": "InAlP2 (P-4m2)", "r²SCAN": -0.25, "HSE06": -0.33, "rev-vdW-DF2": -0.45}, {"member": "InAl3P4 (P-43m)", "r²SCAN": -0.35, "HSE06": -0.42, "rev-vdW-DF2": -0.53}, {"member": "InAl7N8 (Cm)", "r²SCAN": -1.82, "HSE06": -1.92, "rev-vdW-DF2": -1.95}], "agreement": {"margin": 0.1, "all methods": {"on_each_member's_sign": {"agree": 7, "disagree": 0, "too_close_to_tell": 3}, "on_each_pair's_order": {"agree": 33, "disagree": 0, "too_close_to_tell": 12}}, "rev-vdW-DF2 against HSE06": {"on_each_member's_sign": {"agree": 9, "disagree": 0, "too_close_to_tell": 1}, "on_each_pair's_order": {"agree": 33, "disagree": 0, "too_close_to_tell": 12}, "mean_difference": -0.122, "mean_absolute_difference_as_percent_of_the_mean_size": 25.9, "mean_absolute_difference_in_changes_between_members_as_percent_of_their_mean_size": 7.1}, "r²SCAN against HSE06": {"on_each_member's_sign": {"agree": 6, "disagree": 0}, "on_each_pair's_order": {"agree": 10, "disagree": 0, "too_close_to_tell": 5}, "mean_difference": 0.1, "mean_absolute_difference_as_percent_of_the_mean_size": 14.5, "mean_absolute_difference_in_changes_between_members_as_percent_of_their_mean_size": 5.2}, "r²SCAN+rVV10 against HSE06": {"on_each_member's_sign": {"agree": 1, "disagree": 0, "too_close_to_tell": 3}, "on_each_pair's_order": {"agree": 4, "disagree": 0, "too_close_to_tell": 2}, "mean_difference": 0.103, "mean_absolute_difference_as_percent_of_the_mean_size": 73.2, "mean_absolute_difference_in_changes_between_members_as_percent_of_their_mean_size": 8.5}}}]}